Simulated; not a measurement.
{"formula": "Sr2BiO4", "space_group": "Pbam", "property": "relaxed structure and formation energy", "method": {"name": "r²SCAN", "program": "dft", "known_error": "On oxides and halides in our tests, it missed measured formation enthalpies by 0.07 eV per atom and volumes by 1% on average. Its competing phases and elements may have used any of our builds. Put on one zero, their energies agreed within 0.13 meV per atom in nine of ten, but about one magnetic run in fifty ended in another state."}, "notes": ["A learned potential took the relaxation's first steps, and DFT finished it. No distortion of lower symmetry was looked for, except any that an order of spins or orbitals brings, so the crystal may be unstable against one.", "The values with spin–orbit coupling rest on a further run, with no atom moved. All the others leave it out. In our tests on four compounds of Pb, formation energies lay 0.12 eV per atom below measured enthalpies on average without the coupling, and 0.03 below with it.", "The hull is built from a list of measured and predicted phases of these elements, in the same method. Most of those were relaxed by a learned potential and then loosely by DFT, which in a few left the potential's cell as it was.", "Without spin–orbit coupling, which lowers free atoms of Tl, Pb, Bi and Po, the cohesive energy is too high.", "The states at the Fermi level are averaged over about 0.1 eV.", "A label such as O1 counts that element's sites, in the structure's order.", "The formation energy is relative to fcc Sr (ferromagnetic in r²SCAN, unlike the real metal; the moments lower that metal by about 8 meV per Sr atom), rhombohedral Bi and O₂ molecules.", "Our list of phases has no other structure of this formula, so none was compared."], "caution": "Some of these results are doubtful; see the notes after them.", "values": {"formation_energy_eV_per_atom": -2.255, "energy_above_hull_meV_per_atom": 41, "cohesive_energy_eV_per_atom": 4.72, "band_gap_eV": 0.0, "states_at_fermi_level_per_eV_per_atom": 0.29, "unenhanced_sommerfeld_coefficient_mJ_per_K2_per_mol_of_atoms": 0.69, "density_g_per_cm3": 6.57, "volume_Å3_per_atom": 16.2, "magnetic_order": "none", "formation_energy_with_spin_orbit_eV_per_atom": -2.187, "band_gap_with_spin_orbit_eV": 0.0, "states_at_fermi_level_with_spin_orbit_per_eV_per_atom": 0.29, "dimensions_of_bonding": 3, "is_polar": false, "nearest_neighbours_Å": {"Bi–O": 2.21, "Sr–O": 2.53}, "neighbours": {"Sr": "7 O at 2.53 to 2.94 Å", "Bi": "6 O (2 at 2.21 and 4 at 2.31 Å) [BiO₆ octahedron, angles 78 to 102°]", "O1": "2 Bi at 2.31 Å (102° apart) and 3 Sr (1 at 2.55, 1 at 2.68 and 1 at 2.94 Å)", "O2": "1 Bi at 2.21 Å and 4 Sr (2 at 2.53 and 2 at 2.54 Å)"}, "shortest_distances_of_other_pairs_Å": {"Sr–Sr": 3.39, "Bi–Bi": 3.58, "Sr–Bi": 3.7}, "lowest_mixture_of_other_formulas": [{"formula": "Sr6Bi2O11", "space_group": "P1", "share_of_atoms": 0.679, "formation_energy_eV_per_atom": -2.376, "structure_is_by_analogy": true}, {"formula": "Sr2Bi2O5", "space_group": "Pnma", "share_of_atoms": 0.321, "formation_energy_eV_per_atom": -2.13, "structure_is_from": "the Materials Project"}], "energy_above_that_mixture_meV_per_atom": 41}, "structure": {"cell": {"a": 6.163, "b": 10.285, "c": 3.577}, "sites": [["Sr", "4g", 0.0716, 0.3183, 0], ["Bi", "2b", 0, 0, 0.5], ["O", "4g", 0.2233, 0.0477, 0], ["O", "4h", 0.1393, 0.8024, 0.5]], "relaxed_in": "r²SCAN", "before_relaxation": {"source": "a calculated one from the Alexandria database", "space_group": "Pbam", "cell": {"a": 6.224, "b": 10.43, "c": 3.601}, "sites": [["Sr", "4g", 0.0719, 0.3186, 0], ["Bi", "2b", 0, 0, 0.5], ["O", "4g", 0.2262, 0.0472, 0], ["O", "4h", 0.139, 0.8019, 0.5]]}}, "notes_on_the_results": {"notes": ["Through its 7 O, Sr shares faces with 2 Sr, edges with 3 Sr and 4 Bi, and corners with 6 Sr and 2 Bi. Through its 6 O, Bi shares edges with 8 Sr and 2 Bi, and corners with 4 Sr.", "The relaxed crystal is itself among the listed phases, one from Alexandria.", "No moments survive from a start with parallel spins.", "Its electrons could fill whole bands, but these overlap the next by at least 1.15 eV.", "By the formula's charges, its Bi has a partly filled s shell, so in the real crystal those ions may split into two valences and open a gap. In our tests BaBiO₃, SrBiO₃ and BiO₂ were metals with one Bi site, but had gaps in lower forms with two."]}, "run_times": {"relaxation_and_ground_state": ["The learned potential PET-MAD, first guess at the structure, which DFT may not use (14 atoms): 11 s on 4 vCPUs (AMD EPYC).", "r²SCAN single point, 3 runs (14 atoms): from 6 s (96 k-points, light settings) to 11 s (96 k-points, spin-polarised, light settings) on 4 vCPUs, summing to 28 s.", "r²SCAN single point (14 atoms, 392 k-points): 48 s on 16 vCPUs (Intel Xeon).", "r²SCAN relaxation (14 atoms, 180 k-points, 5 steps): 3 s on one H100 GPU.", "r²SCAN single point with band energies (14 atoms, 210 k-points, bands at 193 k-points): 30 s on 4 vCPUs (Intel Xeon 6975P-C).", "r²SCAN single point with density of states (14 atoms, 96 k-points, 768-point k-mesh for the density of states): 18 s on 4 vCPUs (Intel Xeon 6975P-C).", "r²SCAN+SOC single point with density of states (14 atoms, 96 k-points, 768-point k-mesh for the density of states): 4 s on one H100 GPU.", "Together these used 19 vCPU-minutes and 7 s of an H100."]}}